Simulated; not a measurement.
{"formula": "Y2AuGa", "space_group": "P2_1/m", "property": "optical response and colour of a metal", "method": {"name": "r²SCAN", "program": "dft", "known_error": "In our tests on 21 metals, its reflectance near 633 nm missed the measured one by 4 percentage points in the median, but by 19 to 28 in copper, TiN and AuAl₂, and in an earlier test by 38 in VN."}, "notes": ["The spectrum is that of independent particles, without local fields or spin–orbit coupling. The free electrons' damping isn't calculated, but taken as 0.1 eV. The transitions between bands are smeared by 0.1 eV, and their lifetimes, which would smooth peaks and dips, are left out.", "A reflectance is a flat surface's at normal incidence, and the colour is that of its mirror reflection in daylight. They and ε are means over polarisations. The film is free-standing and has that mean ε, and the sunlight is AM1.5G. The sphere is far smaller than the wavelength, and a value for a range is a mean over photon energy.", "r²SCAN puts the filled d bands of Au too high, so any transitions from them begin too low, in a true metal by some tenths of an eV.", "The lowest plasmon is taken as the first energy at which ε₁ rises through zero with an ε₂ under 2, or under 5 if that zero is sharp. The strongest peak of energy loss can lie far higher. Over 8 eV ε₁ often grazes zero, so the plasmon can be many eV wide, and another zero could have counted. Its energy hasn't been tested against measurement."], "values": {"unscreened_plasma_energy_of_free_electrons_eV": 2.48, "least_unscreened_plasma_energy_over_polarisations_eV": 1.34, "polarisation_of_plasmon_and_onset": "in the direction in which the crystal conducts best", "lowest_plasmon_eV": 13.12, "interband_onset_eV": null, "reflectance_percent": {"450 nm": 42, "550 nm": 55, "633 nm": 56, "650 nm": 56}, "permittivity_at_633_nm": {"ε1": -4.4, "ε2": 16}, "interband_ε2": {"0.5 eV": 45, "0.75 eV": 56, "1 eV": 39, "1.25 eV": 30, "1.5 eV": 19, "2 eV": 15, "3 eV": 6.1, "5 eV": 8.6}, "plasmonic_quality_−ε1/ε2_at_633_nm": 0.28, "colour_CIELAB": {"L*": 79, "a*": -3, "b*": 12, "C*": 12}, "sunlight_absorbed_by_an_opaque_piece_percent": 43, "daylight_through_a_10_nm_film_percent": 34, "width_of_hyperbolic_range_eV": 0.0, "absorption_of_a_small_sphere_in_water_um2_per_um3": {"400 to 700 nm": 27, "700 to 1350 nm": 6.1}, "mean_interband_ε2_from_800_to_2500_nm": 38}, "structure": {"cell": {"a": 5.887, "b": 4.441, "c": 7.781, "beta": 109.65}, "sites": [["Y", "2e", 0.2159, 0.25, 0.4353], ["Y", "2e", 0.2222, 0.25, 0.9216], ["Au", "2e", 0.6507, 0.25, 0.2906], ["Ga", "2e", 0.6714, 0.25, 0.7918]], "relaxed_in": "r²SCAN", "starting_structure": "a calculated one from the Alexandria database"}, "ground_state": {"method": "r²SCAN", "program": "dft", "energy_above_hull_meV_per_atom": 31, "magnetic_order": "none"}, "notes_on_the_results": {"notes": ["The free electrons' plasma energy is 2.48 eV (3.2 along c, 2.5 along b and 1.3 perpendicular to the bc plane). The plasmon is given for light polarised in the direction in which the crystal conducts best. That polarisation's ε₁ first rises through zero at 3.61 eV, but with an ε₂ of 4.9 that is too damped to count as a plasmon. With such a loss a zero counts only if its width is under a fifth of its energy, and this one's width is 2.38 eV. The lowest zero that is sharp, or has little loss, is the plasmon at 13.12 eV.", "Up to 8 eV, the mean ε₂ of the transitions between bands has a local peak of 8.9 at 4.8 eV. For light polarised in the direction in which the crystal conducts best, the ε₂ of the transitions between bands is already over 1 at 0.3 eV, the lowest energy that is looked at, so no onset is given. A clear window, in which it stays under 1 just above the plasmon, is looked for only where the plasmon lies under 5 eV.", "At 633 nm, depending on the polarisation, the reflectance runs from 53 to 59%, a contrast of 5 points by the unrounded values.", "Between 0.5 and 5 eV, a small sphere of it in water absorbs with its most prominent peak at 2.91 eV, where its cross-section for each volume is 41 μm² per μm³ and ε is −2.6 + 5.1i for the polarisation that absorbs most. The sphere's plasmon needs ε₁ near −3.5 and a small ε₂.", "From 4.81 eV to 6.01 eV, ε₁ is negative for one polarisation and positive for another, and that is the widest of several such stretches. But to count as hyperbolic it has to be larger in size than ε₂ in both, and no such range is 0.05 eV wide. Within that stretch it comes nearest at 5.16 eV, where ε is −2.1 + 9.2i along b and 2.5 + 8.2i nearly perpendicular to the ab plane."]}, "run_times": {"this_property": ["r²SCAN single point with independent-particle optics (8 atoms, 324 k-points, 129 bands, k·p interpolation between the k-points): 1.8 min on 4 vCPUs (AMD EPYC)."]}}